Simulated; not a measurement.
{"formula": "In2AsP", "space_group": "R3m", "property": "point defect", "of": {"defect": "In vacancy", "site": ["In", "3a", 0, 0, 0]}, "method": {"name": "HSE06 supercell at one k-point, with the atoms held where r²SCAN+rVV10 left them after a search in PBEsol, and corrected for its size", "program": "VASP 6.6.1, with our DFT code for the band gap and the permittivities, and pydefect 0.10.1 for the correction", "known_error": "This sort of defect wasn't checked systematically, but donors' levels deeper than 0.1 eV were 0.3 eV from measured ones on average, and anion vacancies' 0.5 eV."}, "notes": ["VASP then ran HSE06 on six of the defect's structures and on the perfect cell, with the atoms held. Those are the states that were stable in r²SCAN or might become so, and the hybrid hasn't tested any other charge. The valence-band top is the perfect cell's highest level, moved by r²SCAN's step from its k-point to the true top, and the gap of 0.8 eV is HSE06's by our DFT code.", "A shallow level's depth isn't the hybrid's own, since the model takes its mass and permittivity from the study in r²SCAN."], "caution": "Some of these results are doubtful; see the notes after them.", "values": {"host_band_gap_eV": 0.83, "stable_charges": [3, 1, 0], "further_charges_may_be_stable": true, "transition_levels": [{"charges": "+3/+1", "above_valence_band_eV": 0.07, "below_conduction_band_eV": 0.76}, {"charges": "+1/0", "above_valence_band_eV": 0.83, "below_conduction_band_eV": 0.0, "kind": "shallow donor"}]}, "structure": {"cell": {"a": 4.23, "c": 20.728}, "sites": [["In", "3a", 0, 0, 0], ["In", "3a", 0, 0, 0.4955], ["As", "3a", 0, 0, 0.6224], ["P", "3a", 0, 0, 0.1231]], "relaxed_in": "r²SCAN+rVV10", "starting_structure": "a calculated one from the Alexandria database"}, "ground_state": {"method": "r²SCAN+rVV10", "program": "our DFT code", "energy_above_hull_meV_per_atom": 6, "magnetic_order": "none"}, "notes_on_the_results": {"notes": ["Charges from +3 to −3 were calculated, in a supercell of 48 atoms whose images lie 11.2 Å apart. There, at one mean-value k-point, away from Γ, VASP relaxed about 38 defect structures with PBEsol, and then, with r²SCAN+rVV10, the best at each charge that the defect held. A relaxation stops, often at its first step in the second functional, once it is predicted to gain under 4 meV more in the first or 8 meV in the second, and that gain is counted. One that runs out of steps may have up to 50 meV left. The size correction (after Kumagai and Oba) uses a static permittivity of 13.9 to 14.0 by axis. Across a direct gap of only 0.54 eV that permittivity may be too large, and so the correction too small. Of two sites it is on the one that is lowest at a charge of −3, by 0.42 eV in PBEsol. Its other charges were started only there, and on another site its levels may differ.", "As the Fermi level rises through the gap, the defect's charge goes from +3 to +1, then 0. (+3/+1) lies 0.07 eV above the valence-band top and 0.76 eV below the conduction-band bottom. It takes more than one electron at once, and there the charge +2 lies at most 0.07 eV higher (which is what a free hole adds to the charge of +1), so the size of any negative U isn't known. (+1/0) is shallow: no deeper state of its electron was found, and a hydrogen-like model with a calculated band mass of 0.069 free-electron masses binds it by under 0.01 eV. No negative state was found to be stable in the gap (though the crossing (+1/−3) lies only 0.02 eV inside the conduction band).", "At a charge of +1, one As atom nearby moves 2.5 Å, into the empty site, and then has 1 P at 2.39 Å and 2 As at 2.51 Å. At a charge of +3, one As atom nearby moves 2.4 Å, into the empty site, and then has 1 P at 2.38 Å and 2 As at 2.49 Å.", "At a charge of −1 or above, the vacancy's holes can bond the anions around it in many ways. So further starting structures brought those anions together, or moved one towards the empty site. The most promising new structures, if any, were also relaxed in r²SCAN+rVV10, and count where it finds them clearly lower. A still lower one isn't ruled out. That near the valence-band top, and at so high a charge, (+3/+1) may not lie in the gap at all, given the error of the correction for the cell's size.", "At a charge of +1 and +3 it has in effect become As on In's site beside a vacancy of As. No barrier to that change was calculated, so a plain vacancy may persist, with other levels. Only the nearest neighbours are listed, so longer bonds may be left out.", "Another form of this crystal is 4 meV per atom lower, so this one may be unstable to a distortion that this supercell can't hold.", "The remaining notes are on the crystal's structure and ground state.", "At its size, the gap in r²SCAN+rVV10 is typically 20 to 40% too narrow, by our tests, and can be under half the real one."]}, "run_times": {"this_property": ["Our DFT code, r²SCAN single point, 2 runs (4 atoms): 6 s (108 k-points) and 7 s (392 k-points) on 4 vCPUs (AMD EPYC).", "Our DFT code, r²SCAN single point with band energies, 5 runs (4 atoms): from 6 s (242 k-points, bands at 19 k-points) to 13 s (242 k-points, bands at 150 k-points) on 4 vCPUs (AMD EPYC), summing to 38 s.", "Our DFT code, HSE06 single point with band energies (4 atoms, 196 k-points, bands at 2 k-points): 26 s on 16 vCPUs (AMD EPYC).", "Our DFT code, r²SCAN DFPT Γ-point phonons, permittivity and Born charges with their ground state (4 atoms, 392 k-points, further k-points of its own for the field's response): 47 s on 16 vCPUs (AMD EPYC).", "pydefect, finite-size charge corrections, 46 runs: 2 to 4 s each on 4 vCPUs, summing to 2.0 min.", "Its runs, timed or not, include those on the perfect crystal, and the semilocal search for the defect's structures."]}}